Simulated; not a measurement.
{"formula": "CsBrF2", "space_group": "R-3m", "property": "band gap", "method": {"name": "HSE06, without phonons or spin–orbit coupling, but for the values that name the coupling", "program": "dft"}, "notes": ["The change that spin–orbit coupling makes to the gap is from HSE06 made self-consistent with it.", "Coordinates of k are in the reciprocal axes of the conventional cell."], "caution": "The crystal's structure or ground state is in some doubt; see the notes after the results.", "values": {"band_gap_eV": 4.92, "gap_type": "indirect", "valence_top_at": "Γ", "conduction_bottom_at": "zone-boundary point k = (0, 0, 1.5)", "least_direct_gap_eV": 5.01, "least_direct_gap_at": "zone-boundary point k = (0, 0, 1.5)", "band_gap_with_spin_orbit_eV": 4.77, "least_direct_gap_with_spin_orbit_eV": 4.86}, "structure": {"cell": {"a": 4.982, "c": 17.301}, "sites": [["Cs", "3a", 0, 0, 0], ["Br", "3b", 0, 0, 0.5], ["F", "6c", 0, 0, 0.3859]], "relaxed_in": "r²SCAN", "starting_structure": "a calculated one from the Open Quantum Materials Database"}, "ground_state": {"method": "r²SCAN", "program": "dft", "energy_above_hull_meV_per_atom": 10, "band_gap_eV": 3.71, "magnetic_order": "none"}, "notes_on_the_results": {"notes": ["The remaining notes are on the crystal's structure and ground state.", "The crystal lies 10 meV per atom above another structure of this formula, one from our own calculations in space group R-3m too but with its atoms arranged differently."], "on_the_method": {"known_error": "In our tests on ten ionic halides to which it gave 4 to 6 eV, HSE06 was 1.1 to 2.6 eV narrower than the measured band gap."}}, "run_times": {"this_property": ["HSE06 single point with band energies (4 atoms, 50 k-points, bands at 2 k-points): 7 s on 16 vCPUs (Intel Xeon).", "r²SCAN+SOC single point with band energies (4 atoms, 4×4×4 k-mesh, with a search for the band edges over many further k-points): 6 s on 16 vCPUs (Intel Xeon).", "HSE06+SOC single point (4 atoms, 50 k-points): 11 s on 16 vCPUs (AMD EPYC).", "Together these used 6.4 vCPU-minutes."]}}